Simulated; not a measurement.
{"formula": "MnOCl3", "space_group": "P4_2/mnm", "property": "band gap", "method": {"name": "HSE06, without phonons or spin–orbit coupling", "program": "dft", "known_error": "In our tests on 44 magnetic insulators of 3d metals, HSE06 missed the measured gap, mostly an edge of absorption, by 0.7 eV on average, and was usually too wide."}, "notes": ["HSE06 can hold up moments and open a false gap in a compound that is really a metal, as many with one d electron or a mixed valence are.", "The remaining notes are on the crystal's structure and ground state.", "r²SCAN+U+rVV10 can choose the wrong magnetic order, or give one to a crystal that really has none."], "caution": "The crystal's structure or ground state is in some doubt; see the notes after the results.", "structure": {"cell": {"a": 10.464, "c": 3.587}, "sites": [["Mn", "4f", 0.1206, 0.1206, 0], ["O", "4g", 0.3961, 0.6039, 0], ["Cl", "4g", 0.1093, 0.8907, 0], ["Cl", "8i", 0.1108, 0.3296, 0]], "relaxed_in": "r²SCAN+U+rVV10 (U = 1.7 eV on Mn)", "starting_structure": "a calculated one from the Open Quantum Materials Database"}, "values": {"band_gap_eV": 0.64, "gap_type": "direct", "valence_top_at": "M", "conduction_bottom_at": "M", "least_direct_gap_eV": 0.64, "sizes_of_the_largest_moments_within_atomic_spheres_μB": {"Mn": 2.62, "O": 0.62, "Cl": 0.19}}, "ground_state": {"method": "r²SCAN+U+rVV10", "program": "dft", "energy_above_hull_meV_per_atom": 271, "band_gap_eV": 0.0, "magnetic_order": "ferromagnetic"}, "notes_on_the_results": {"notes": ["Both edges belong to the majority spin.", "The structure was relaxed as a metal's, since r²SCAN+U+rVV10 leaves it no gap.", "The remaining notes are on the crystal's structure and ground state.", "The crystal comes out as a metal with its U, which suits insulators: a U favours moments, and an order of charges or orbitals that would open a gap can be missed."]}, "run_times": {"this_property": ["HSE06 single point with band energies, 2 runs (20 atoms, 72 k-points, spin-polarised): 2.9 min (bands at 5 k-points) and 4.6 min (bands at 7 k-points) on 16 vCPUs (Intel Xeon).", "HSE06 single point with band energies (20 atoms, 72 k-points, bands at 7 k-points, spin-polarised): 2.0 min on 32 vCPUs (Intel Xeon).", "PBEsol+U single point, 2 runs (20 atoms, 6 k-points, spin-polarised): 11 to 14 s each on 4 vCPUs (Intel Xeon).", "PBEsol+U search for the lowest filling of the orbitals (20 atoms, 6 k-points, spin-polarised, light settings): 17 s on 4 vCPUs (Intel Xeon).", "Together these used 3.1 vCPU-hours."]}}